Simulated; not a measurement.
{"formula": "LiP7", "space_group": "I4_1/acd", "property": "orbital make-up of the electronic states", "method": {"name": "r²SCAN, with Löwdin's projections of the states", "program": "our DFT code", "known_error": "In our tests on 61 crystals, our DFT code and VASP agreed within 0.05 eV on a centre and 1 point on a share nine times in ten, but another choice of orbitals often changes a share by 10 to 60% of itself, and typically moves a centre by 0.1 eV, or by 0.3 for an early metal's d and 0.7 for a metal's p."}, "notes": ["Our DFT code projects the states on free atoms' orbitals, made orthogonal by Löwdin's method, and our own script averages over energy, so counts and shares are approximate.", "A shell's centre is the mean energy of the middle 80% of its filled states, over all its element's atoms, and its marks are the means around their 10% and 90% points. Its count includes its share of the bonds, so a formally empty shell has one too.", "Energies are from the valence-band top, and states are counted down to −17 eV. A shell may have gaps between its marks, so its centre is a mean and needn't be a level. Weight in a distant band can pull a mark far out, and the centre too.", "The shares of the highest filled and the lowest empty state are means over any states that are degenerate with them. Those within 0.3 eV can differ, since a flatter band nearby can outweigh that state.", "The rest of the states lies in shells that aren't named, such as most elements' outer s, or in no orbital, as between the atoms. Most metals' empty p shells aren't projected on, so their neighbours' counts and shares take in part of that weight.", "The remaining notes are on the crystal's structure and ground state.", "The gap in r²SCAN is typically 20 to 30% too narrow, by our tests."], "values": {"filled_shells": {"P 3p": {"electrons_per_atom": 3.4, "centre_eV": -3.73, "lower_mark_eV": -9.8, "upper_mark_eV": -0.8}}, "shares_within_0.3_eV_of_the_valence_band_top_percent": {"P 3p": 89, "the rest": 11}, "shares_within_0.3_eV_of_the_conduction_band_bottom_percent": {"P 3p": 73, "the rest": 27}, "shares_of_the_highest_filled_state_percent": {"P 3p": 87, "the rest": 13}, "shares_of_the_lowest_empty_state_percent": {"P 3p": 68, "the rest": 32}}, "structure": {"origin_choice": 2, "cell": {"a": 13.606, "c": 14.808}, "sites": [["Li", "16f", 0.1317, 0.3817, 0.125], ["P", "16e", 0.4608, 0, 0.25], ["P", "32g", 0.0603, 0.0629, 0.3516], ["P", "32g", 0.0772, 0.0791, 0.0779], ["P", "32g", 0.1783, 0.0454, 0.9648]], "relaxed_in": "r²SCAN", "starting_structure": "a calculated one from the Materials Project"}, "ground_state": {"method": "r²SCAN", "program": "our DFT code", "energy_above_hull_meV_per_atom": 0, "magnetic_order": "none"}, "run_times": {"this_property": ["Our DFT code, r²SCAN single point with density of states (64 atoms, 3×3×3 k-mesh, 6×6×6 k-mesh for the density of states): 2.2 min on 16 vCPUs (AMD EPYC)."]}}